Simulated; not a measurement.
{"material": "amorphous Ge₄₄Ag₂₁Te₃₅", "family": "infrared chalcogenide glasses", "design": {"base": "Ge", "second": "Te", "second_percent": 35, "third": "Ag", "third_percent": 21, "fourth": null, "fourth_percent": 0}, "nominal_atomic_percent": {"Ag": 21.0, "Ge": 44.0, "Te": 35.0}, "method": "One cell of this glass, which learned potentials quenched from the melt and DFT then relaxed. One cell's values scatter about the glass's. The melts were cooled under a load, which was chosen to bring six trial glasses near their measured densities. So fast a quench leaves more disorder than a real glass has, and the composition may really crystallise or unmix. VASP then calculated the cells in r²SCAN+rVV10 at one k-point, without spin. A cell counts as relaxed if no force is over 0.15 eV/Å. A learned potential proposes how the ions follow a strain or a field, and directions in which it slides are pinned. That can leave one cell's modulus a fifth too high. The moduli are Voigt's averages, an upper bound. Neighbours are counted within 0.4 Å of the sum of their covalent radii but not across four-membered rings, and their means are over the atoms. The mean bond length averages each kind of bond's median. The formation energy is from the elements' crystals and molecules, whose runs had their own cutoff and k-meshes, with no correction. The electrons' responses are plain r²SCAN's. The spectrum is of independent electrons on a finer mesh, with the empty bands raised by HSE06's shift. Tauc's line is fitted where α is 100,000 to 400,000 per cm. The index is at 1550 nm, from that spectrum alone. The index leaves out the defects' absorption, below the Tauc gap or under 0.25 eV in r²SCAN. A nearly gapless cell's index can be a fifth from the others'.", "check_against_measurements": {"summary": "Against measurements on chalcogenide films and glasses, this method's mean error, and its root-mean-square error in a change, were: density 3% low and 4% (32 cases, and 1 with no value); Young's modulus 14% low and 20% (32 cases); index 7% high and 11% (18 cases); dielectric constant κ 4% high and 24% (8 cases, and 2 with no value); Tauc gap 22% low and 29% (27 cases). Over amorphous materials of all sorts, they were 1% high and 2% for 50 bond lengths, and 1% high and 13% for 53 coordination numbers. Between like materials the Tauc gap did no better than predicting no change. There were too few cases to judge dielectric constant κ. No formation energy or thermal conductivity was compared.", "properties": {"density": {"bar": "met", "least_change_taken_as_resolved": "10%"}, "Young's modulus": {"bar": "missed, with an error in a change of 20%, against a bar of 13% and 44% for predicting no change", "least_change_taken_as_resolved": "22%"}, "refractive index": {"bar": "missed, with an error in a change of 11%, against a bar of 3.5% and 22% for predicting no change", "least_change_taken_as_resolved": "13%"}, "mean bond length": {"bar": "missed, with an error in a change of 2.7% among films, against a bar of 2% and 22% for predicting no change", "least_change_taken_as_resolved": "4%"}, "mean coordination number": {"bar": "missed, with an error in a change of 13% (15% among films), against a bar of 10% and 69% for predicting no change", "least_change_taken_as_resolved": "17%"}}, "failed": {"Tauc gap, between like materials": "an error in a change of 29%, against a bar of 9% and 24% for predicting no change"}}, "atoms_in_the_cell": {"Ag": 20, "Ge": 43, "Te": 34}, "density_g_per_cm3": 6.24, "youngs_modulus_gpa": 39.051, "mean_coordination": 4.165, "mean_bond_length_angstrom": 2.711, "formation_energy_ev_per_atom": 0.086, "refractive_index": 4.983, "bulk_modulus_gpa": 34.748, "shear_modulus_gpa": 14.874, "hse06_gap_between_levels_at_gamma_ev": 0.403, "failures": ["It gave no response to a field. Its gap in r²SCAN is under 0.25 eV, which is too narrow for a finite field."], "structure_from_the_learned_potential": {"cubic_cell_side_angstrom": 13.607, "positions_angstrom": {"Ag": [[1.371, 10.856, 2.67], [9.64, 11.137, 3.678], [13.444, 5.375, 0.125], [6.173, 3.48, 8.833], [11.147, 3.476, 5.876], [13.132, 1.636, 4.247], [4.647, 9.787, 11.334], [4.513, 4.223, 10.993], [0.916, 6.613, 11.331], [12.485, 8.8, 10.466], [6.715, 6.018, 3.426], [11.398, 8.171, 3.325], [2.858, 3.697, 3.404], [10.95, 11.308, 1.196], [9.402, 6.484, 2.426], [11.479, 2.11, 1.866], [4.839, 8.222, 4.046], [8.88, 4.368, 4.343], [3.582, 12.933, 8.24], [10.366, 2.109, 8.377]], "Ge": [[2.44, 2.307, 5.634], [12.867, 7.552, 1.263], [13.304, 13.141, 10.764], [2.589, 5.048, 7.428], [10.755, 6.081, 4.786], [7.032, 9.827, 7.198], [9.426, 2.34, 10.829], [3.306, 7.384, 1.308], [7.307, 6.859, 0.892], [7.835, 9.347, 9.501], [7.682, 1.757, 5.207], [6.427, 7.952, 11.026], [4.625, 12.905, 4.109], [1.311, 8.328, 2.408], [0.651, 3.911, 6.395], [3.429, 4.876, 1.15], [7.802, 0.088, 8.866], [9.243, 9.124, 1.915], [1.078, 7.271, 4.6], [10.422, 7.368, 10.943], [7.03, 2.517, 1.088], [1.692, 1.234, 0.093], [3.362, 1.165, 3.053], [5.535, 8.51, 1.445], [9.795, 1.548, 3.871], [4.074, 3.069, 7.39], [8.304, 6.803, 12.196], [9.74, 0.261, 12.214], [13.013, 10.973, 6.514], [0.636, 8.746, 6.559], [10.828, 9.963, 7.283], [2.937, 10.853, 9.616], [4.778, 11.007, 7.049], [6.349, 11.847, 2.78], [7.131, 9.535, 3.21], [1.397, 10.582, 0.137], [7.617, 12.51, 12.925], [13.101, 5.353, 4.696], [9.321, 4.443, 12.178], [10.24, 10.058, 9.703], [10.737, 7.472, 6.864], [2.784, 6.551, 9.39], [0.728, 0.944, 8.83]], "Te": [[6.187, 3.305, 3.605], [10.336, 12.817, 9.799], [12.583, 9.599, 13.185], [2.134, 4.228, 12.52], [3.416, 10.606, 4.689], [6.553, 11.654, 10.249], [11.195, 0.593, 5.874], [8.291, 3.495, 7.075], [9.16, 6.491, 8.716], [8.452, 13.256, 2.106], [13.006, 3.218, 8.613], [5.0, 11.005, 0.655], [6.839, 1.754, 10.88], [0.262, 10.915, 9.374], [9.543, 3.964, 1.142], [2.063, 12.667, 12.084], [11.8, 5.124, 11.49], [11.908, 0.077, 0.066], [5.461, 6.223, 9.229], [0.016, 3.906, 2.562], [8.792, 10.063, 13.047], [13.035, 7.038, 8.185], [12.398, 10.645, 3.824], [3.17, 1.75, 9.543], [5.744, 0.02, 6.356], [1.074, 13.574, 2.535], [4.395, 1.029, 0.605], [1.396, 13.605, 6.374], [8.883, 11.511, 6.338], [2.602, 8.494, 12.579], [5.829, 4.738, 13.542], [3.375, 6.03, 5.036], [7.502, 7.949, 5.365], [3.017, 8.746, 7.824]]}}, "structure_relaxed_by_dft": {"cubic_cell_side_angstrom": 13.679, "positions_angstrom": {"Ag": [[1.666, 10.928, 2.535], [9.961, 11.072, 3.669], [13.32, 5.568, 0.181], [6.013, 3.449, 8.91], [11.075, 3.517, 6.026], [13.249, 1.615, 4.028], [4.66, 10.177, 11.627], [4.362, 4.33, 11.11], [1.023, 6.54, 11.406], [12.57, 8.807, 10.602], [6.714, 5.976, 3.535], [11.419, 8.206, 3.442], [2.796, 3.651, 3.44], [11.694, 12.048, 1.648], [9.396, 6.565, 2.496], [11.502, 2.337, 1.816], [4.92, 8.202, 4.219], [8.971, 4.299, 4.255], [3.524, 13.131, 8.217], [10.161, 2.111, 8.418]], "Ge": [[2.444, 2.331, 5.693], [12.822, 7.822, 1.308], [13.374, 13.075, 10.776], [2.571, 5.06, 7.486], [10.775, 6.011, 4.857], [7.103, 9.874, 7.19], [9.416, 2.267, 10.924], [3.276, 7.374, 1.268], [7.295, 6.854, 0.965], [7.77, 9.43, 9.546], [7.75, 1.739, 5.151], [6.286, 8.155, 11.131], [4.626, 13.016, 4.127], [1.321, 8.376, 2.357], [0.647, 3.95, 6.38], [3.415, 4.847, 1.228], [7.913, 0.29, 8.915], [9.323, 9.151, 2.011], [1.088, 7.32, 4.587], [10.34, 7.451, 10.989], [7.153, 2.469, 0.95], [1.854, 1.075, 13.556], [3.624, 1.278, 2.818], [5.472, 8.458, 1.555], [9.932, 1.673, 3.879], [3.895, 2.947, 7.62], [8.197, 7.067, 12.311], [9.843, 0.208, 12.399], [13.118, 10.969, 6.659], [0.627, 8.733, 6.624], [10.921, 9.878, 7.334], [3.09, 10.949, 9.555], [4.887, 11.223, 7.049], [6.45, 11.827, 2.942], [7.166, 9.445, 3.222], [1.347, 10.579, 0.059], [7.748, 12.536, 13.199], [13.17, 5.423, 4.709], [9.306, 4.562, 12.111], [10.228, 9.993, 9.753], [10.752, 7.398, 6.928], [2.743, 6.642, 9.374], [0.363, 0.775, 8.644]], "Te": [[6.296, 3.225, 3.484], [10.494, 12.711, 10.03], [12.486, 9.906, 13.328], [2.039, 4.221, 12.7], [3.489, 10.604, 4.703], [6.607, 11.771, 10.218], [11.347, 0.653, 5.778], [8.089, 3.471, 7.084], [9.184, 6.406, 8.787], [8.695, 13.102, 2.204], [12.869, 3.222, 8.494], [4.994, 11.0, 0.808], [6.786, 1.759, 10.914], [0.318, 10.842, 9.405], [9.56, 4.119, 1.02], [2.233, 12.489, 12.094], [11.859, 5.299, 11.532], [12.18, 0.455, 13.634], [5.43, 6.26, 9.39], [13.678, 4.044, 2.536], [8.879, 9.99, 13.201], [13.074, 7.013, 8.284], [12.696, 10.609, 3.851], [2.699, 1.658, 9.638], [5.78, 0.072, 6.421], [1.306, 13.673, 2.438], [4.597, 0.931, 0.35], [1.426, 13.679, 6.21], [9.085, 11.486, 6.312], [2.558, 8.513, 12.591], [5.845, 4.687, 13.633], [3.38, 6.031, 5.058], [7.592, 7.923, 5.442], [3.052, 8.785, 7.797]]}}, "run_times": ["melt and quench on the learned potential PET-MAD-S 1.6 (with VASP's single points, to correct its pressure), 6 runs (97 to 103 atoms): 5,592 to 7,290 s each on 4 vCPUs (AMD EPYC).", "r²SCAN+rVV10 relaxation in VASP, 6 runs (97 to 103 atoms): 644 to 1,365 s each on 16 vCPUs (AMD EPYC, Intel Xeon).", "a step, with no result, 4 runs: 88 to 173 s each on 16 vCPUs (AMD EPYC).", "r²SCAN+rVV10 elastic constants in VASP, 6 runs (97 to 103 atoms): 708 to 1,649 s each on 16 vCPUs (AMD EPYC, Intel Xeon).", "HSE06 levels in VASP, 4 runs (97 to 103 atoms): 208 to 447 s each on 16 vCPUs (AMD EPYC).", "r²SCAN optical spectrum in VASP, 4 runs (97 to 103 atoms): 455 to 873 s each on 16 vCPUs (AMD EPYC, Intel Xeon)."]}